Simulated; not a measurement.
{"formula": "Sr4MgSi2N6", "space_group": "Fddd", "property": "electric field gradients and quadrupole couplings", "method": {"name": "r²SCAN", "program": "dft", "known_error": "In our tests on 74 crystals, 83 quadrupole couplings of various elements lay typically 10% from the measured ones, and within 25% four times in five, though small ones can be far off."}, "notes": ["The gradients are for atoms at rest. Vzz is the tensor's principal value of largest size. A coupling is the size of eQVzz/h, for the isotope's tabulated quadrupole moment Q (Stone, IAEA, INDC(NDS)-0833, 2021). A site's number counts its element's sites in the structure's order.", "The remaining notes are on the crystal's structure and ground state.", "The gap in r²SCAN is typically 20 to 30% too narrow, by our tests."], "caution": "Some of these results are doubtful; see the notes after them.", "structure": {"origin_choice": 2, "cell": {"a": 7.737, "b": 10.449, "c": 19.828}, "sites": [["Sr", "16g", 0.125, 0.125, 0.2912], ["Sr", "16g", 0.125, 0.125, 0.4741], ["Mg", "8a", 0.125, 0.125, 0.125], ["Si", "16e", 0.4675, 0.125, 0.125], ["N", "16f", 0.125, 0.4979, 0.125], ["N", "32h", 0.0871, 0.3707, 0.4456]], "relaxed_in": "r²SCAN", "starting_structure": "a guess, made by putting other elements into another crystal's structure, and relaxing or resizing it with learned potentials"}, "values": {"sites": {"Sr1": {"Vzz_1e21_V_per_m2": -3.67, "asymmetry": 0.55, "isotope": "87Sr", "quadrupole_coupling_size_MHz": 27.1, "highest_NQR_line_MHz": 4.4}, "Sr2": {"Vzz_1e21_V_per_m2": -7.57, "asymmetry": 0.89, "isotope": "87Sr", "quadrupole_coupling_size_MHz": 55.8, "highest_NQR_line_MHz": 8.68}, "Mg": {"Vzz_1e21_V_per_m2": 5.19, "asymmetry": 0.14, "isotope": "25Mg", "quadrupole_coupling_size_MHz": 25.0, "highest_NQR_line_MHz": 7.46}, "Si": {"Vzz_1e21_V_per_m2": 2.99, "asymmetry": 0.5}, "N1": {"Vzz_1e21_V_per_m2": -1.17, "asymmetry": 0.79, "Vzz_axis": "along c", "isotope": "14N", "quadrupole_coupling_size_MHz": 0.576, "highest_NQR_line_MHz": 0.546}, "N2": {"Vzz_1e21_V_per_m2": 0.47, "asymmetry": 0.17, "Vzz_axis": "at 79° to its shortest bond (to Si)", "isotope": "14N", "quadrupole_coupling_size_MHz": 0.235, "highest_NQR_line_MHz": 0.186}}}, "ground_state": {"method": "r²SCAN", "program": "dft", "energy_above_hull_meV_per_atom": 0, "magnetic_order": "none"}, "notes_on_the_results": {"notes": ["By Löwdin's projections, N1's p orbital along the axis of Vzz holds 1.53 electrons, and the two across it 1.45 each on average; N2's p orbital along the axis of Vzz holds 1.51 electrons, and the two across it 1.49 each on average. These counts move charge from anions to cations, so they compare only between sites with like neighbours, and to about 0.03 electron. In our tests an imbalance of under 0.2 electron followed the gradient poorly.", "Where the asymmetry is near 1, Vzz's sign and axis say little."]}, "run_times": {"this_property": ["r²SCAN single point with electric field gradients (26 atoms, 96 k-points): 7 s on 16 vCPUs (AMD EPYC).", "r²SCAN single point (26 atoms, 96 k-points): 13 s on 16 vCPUs (AMD EPYC).", "Together these used 5.3 vCPU-minutes."]}}